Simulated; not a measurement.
{"material": "amorphous SiO₂/largely crystalline HfO₂ with an oxide layer of Ta, at 3.6×10¹⁴ cations/cm²", "family": "thinner and thicker dipole layers between amorphous silica and largely crystalline hafnia", "design": {"dopant": "Ta", "codopant": null, "share": 50, "cations": 4}, "added_cations_1e14_per_cm2": {"Ta": 3.63}, "method": "Learned potentials made this structure. NEP89 quenched the two films, and PET-MAD relaxed them, and then, with every mass set to 25 u, melted the middle of the stack at 5000 K, held it at 3200 K for 4.5 ps, cooled it to 1400 K in 9 ps and then to 100 K, and relaxed it. r²SCAN at 500 eV (PAW, Γ point, dipole correction) then relaxed it for up to 12 steps, towards 0.12 eV/Å. Atoms tagged 0 stayed where the potentials put them, and those tagged 2 moved as one body. The undoped stacks' and crystalline oxides' values were calculated beforehand in the DFT code, with the same PAW files. A threshold shift is the vacuum step of a blank, which is the same stack with a layer of HfO₂, less this stack's. The blank's layer has as many cations as this one. What HSE06 adds to the blank is taken from a blank with eight. No cell was tested for whether bonds still join the silica to the hafnia.", "check_against_measurements": "At this dose the method failed its check. With La, Al and Y, mean shifts from the blank were 0.165 V off, where predicting no shift gives 0.166, though the three came out in the measured order. From the stack with no layer, which wasn't the check's zero, they were 0.05 V off. The measured values were interpolated or scaled from other doses, and the other elements and quantities are unchecked at this one. Measured with Ta alone, in other stacks: about +0.1 V from a cap of unknown dose (Sato et al., VLSI Symposium 2008).", "limits": "There is no silicon channel, gate metal or fixed charge, and the layer was put at the interface by hand. The potentials have no explicit long-range electrostatics. PET-MAD's energies favour large dipoles more than r²SCAN's do, so it probably exaggerates differences between layers. The slab's free faces can set its gap. The melt's height is fixed by an assumed volume for each oxide, which the added thickness mostly repeats.", "note": "This is one small glass. Its step scatters from glass to glass by 0.6 to 1.2 V, depending on the layer, so only the mean of many is a prediction. A state's shares are as the DFT code divides it among the atoms, and another division would give other shares.", "zero_of_the_shifts": "The blank only adds HfO₂ to HfO₂, which should shift nothing, yet its vacuum step lies 0.21 ± 0.05 V from that of the stack with no layer, for an unknown cause. So the zero of these shifts is unsure by about that much, and those from the blank were mostly more negative than the measured ones.", "threshold_shift_of_all_cells_V": {"mean": -0.264, "standard_error": 0.068, "cells": 128, "mean_from_the_stack_with_no_layer": -0.051}, "r2SCAN": {"vacuum_step_hafnia_less_silica_eV": -0.488, "slab_gap_eV": 3.668, "highest_filled_state_shares": {"Si": 0.0, "O": 0.96, "Hf": 0.04, "Ta": 0.0}, "lowest_empty_state_shares": {"Si": 0.01, "O": 0.33, "Hf": 0.06, "Ta": 0.59}, "threshold_shift_V": -0.846, "largest_force_left_eV_per_angstrom": 0.116, "dopants": {"Ta": {"effective_coordination_number": 4.46, "oxygen_bond_angstrom": 1.903, "share_of_its_oxygens_on_Si": 0.35, "share_of_its_oxygens_on_Hf": 0.59}}, "Si_O_Si_bridges": 40, "oxygens_on_one_Si": 16, "O_O_bonds": 0}, "structure_from_the_learned_potentials": {"cell_angstrom": [10.5, 10.5, 29.0], "elements": "Si O O Si Si O O O O Si O O O Si O Si O Si O O O O Si O Si Si Si Si O O Si O O O Si Si Si Si O O O O Si O O O Si O O O O O O O O Si O O O O O O O O O Si O Si O Si O Si O O O Hf O O Hf O Hf Hf Hf O O Hf Hf O Hf O O O Hf O Hf O O O O O Hf Hf O O Hf O Hf O O O O O O Hf Hf O O Hf O O O O O Hf O Hf O O O Hf O Hf O O O Hf Hf O O Hf O O O O O O O O Ta O O O O Ta O Ta Ta O", "tags": "01111010111010101101110001110011001101001000010100111111110111100010000121221121212121122221121111212221221111211112212212112222221221121211212111111111111111", "positions_angstrom": [[6.169, 8.598, 8.873], [1.66, 8.529, 11.166], [10.107, 3.154, 10.285], [9.264, 10.003, 11.397], [7.259, 3.367, 16.541], [3.147, 6.063, 7.114], [0.568, 5.711, 11.176], [7.966, 6.501, 6.37], [5.299, 7.996, 10.11], [9.85, 2.321, 15.965], [0.158, 10.473, 12.069], [3.481, 0.656, 8.533], [6.682, 4.33, 13.086], [1.668, 5.991, 7.804], [8.525, 7.034, 13.036], [1.436, 3.488, 6.504], [0.293, 7.045, 16.018], [1.684, 9.931, 12.042], [7.749, 8.847, 9.064], [1.837, 4.747, 14.922], [5.041, 1.122, 10.551], [2.946, 6.52, 11.847], [9.06, 3.06, 6.85], [9.16, 4.525, 7.494], [2.323, 1.757, 8.721], [0.119, 4.148, 11.523], [5.201, 4.347, 12.422], [1.703, 6.89, 10.876], [2.502, 4.258, 5.491], [5.231, 5.897, 5.714], [8.541, 7.66, 9.838], [0.316, 2.567, 14.715], [0.892, 1.212, 9.242], [1.892, 6.64, 9.283], [5.862, 6.846, 11.1], [1.6, 3.348, 14.108], [6.396, 6.218, 6.857], [3.902, 6.694, 13.141], [6.425, 4.864, 7.795], [9.197, 1.808, 7.884], [7.56, 4.925, 17.099], [5.918, 7.503, 7.713], [6.14, 3.351, 7.218], [2.119, 2.193, 7.168], [5.834, 2.175, 8.287], [2.931, 2.674, 9.951], [3.899, 4.96, 6.141], [5.332, 7.389, 12.589], [10.445, 3.09, 5.91], [4.702, 3.563, 6.468], [1.208, 5.45, 17.727], [2.719, 0.655, 11.651], [7.452, 6.797, 10.715], [1.305, 3.511, 12.492], [5.344, 5.296, 11.074], [3.72, 1.863, 11.161], [4.406, 2.967, 12.141], [8.977, 0.67, 10.269], [7.493, 2.953, 6.335], [4.299, 5.157, 13.525], [9.347, 4.37, 12.518], [9.549, 8.517, 10.749], [9.587, 0.745, 16.2], [9.209, 6.753, 8.701], [0.376, 6.528, 6.883], [5.028, 0.92, 8.952], [8.072, 9.744, 12.513], [9.854, 1.72, 9.366], [5.696, 10.062, 8.452], [9.309, 6.097, 7.253], [1.32, 4.409, 7.864], [2.421, 4.911, 18.704], [7.326, 10.129, 21.691], [8.346, 2.796, 15.52], [2.072, 2.394, 23.456], [5.576, 3.765, 21.981], [10.311, 3.082, 17.327], [10.426, 9.254, 17.752], [3.828, 6.348, 23.084], [3.813, 9.989, 18.294], [2.076, 3.764, 21.984], [5.935, 6.45, 16.671], [9.075, 9.015, 21.984], [5.703, 0.897, 19.34], [5.579, 5.203, 23.507], [7.54, 7.64, 19.31], [2.122, 6.394, 16.02], [7.325, 7.603, 21.5], [0.328, 6.35, 23.084], [0.323, 7.602, 21.499], [9.076, 7.645, 23.457], [4.17, 5.566, 16.332], [3.982, 3.428, 16.021], [5.578, 10.453, 23.507], [4.146, 2.104, 19.197], [2.056, 9.623, 13.58], [9.06, 3.654, 19.904], [5.753, 8.699, 19.914], [2.073, 7.643, 23.459], [8.251, 7.644, 17.26], [2.075, 9.014, 21.985], [7.328, 6.35, 23.083], [3.821, 7.602, 21.5], [6.859, 6.879, 14.896], [0.326, 1.101, 23.082], [0.326, 10.128, 21.693], [0.204, 2.584, 19.294], [6.164, 6.154, 18.778], [3.217, 7.416, 14.421], [1.82, 3.965, 19.87], [0.322, 2.352, 21.497], [3.28, 3.72, 17.937], [2.958, 2.561, 14.543], [7.688, 0.555, 19.695], [7.292, 4.416, 19.21], [9.076, 10.453, 23.507], [3.82, 2.352, 21.498], [5.46, 10.319, 17.169], [0.328, 4.879, 21.694], [2.077, 10.452, 23.508], [1.991, 1.398, 19.085], [5.573, 2.395, 23.453], [5.324, 8.191, 17.355], [3.966, 8.048, 19.239], [2.079, 5.202, 23.509], [3.826, 1.101, 23.082], [9.073, 2.395, 23.453], [3.826, 4.878, 21.694], [5.574, 7.644, 23.455], [9.076, 3.766, 21.981], [7.46, 10.22, 17.832], [7.327, 1.101, 23.08], [3.825, 10.128, 21.694], [8.638, 9.205, 19.908], [2.559, 8.261, 16.823], [5.576, 9.016, 21.983], [1.729, 10.072, 18.261], [7.322, 2.354, 21.497], [5.482, 3.618, 19.845], [9.592, 5.999, 17.124], [9.077, 5.203, 23.507], [9.346, 8.824, 14.905], [7.327, 4.88, 21.691], [8.769, 6.052, 19.145], [4.474, 10.126, 15.38], [9.155, 5.252, 15.252], [9.524, 1.066, 19.289], [7.012, 9.622, 15.454], [8.234, 5.335, 13.669], [4.572, 1.77, 17.145], [2.188, 8.847, 19.808], [1.874, 0.233, 16.296], [3.309, 6.188, 19.026], [8.958, 9.549, 16.688], [7.268, 2.69, 18.006], [7.742, 8.57, 14.062], [2.777, 9.485, 15.311], [5.914, 3.575, 15.698]]}, "structure_after_r2SCAN": {"cell_angstrom": [10.5, 10.5, 29.0], "elements": "Si O O Si Si O O O O Si O O O Si O Si O Si O O O O Si O Si Si Si Si O O Si O O O Si Si Si Si O O O O Si O O O Si O O O O O O O O Si O O O O O O O O O Si O Si O Si O Si O O O Hf O O Hf O Hf Hf Hf O O Hf Hf O Hf O O O Hf O Hf O O O O O Hf Hf O O Hf O Hf O O O O O O Hf Hf O O Hf O O O O O Hf O Hf O O O Hf O Hf O O O Hf Hf O O Hf O O O O O O O O Ta O O O O Ta O Ta Ta O", "tags": "01111010111010101101110001110011001101001000010100111111110111100010000121221121212121122221121111212221221111211112212212112222221221121211212111111111111111", "positions_angstrom": [[6.169, 8.598, 8.873], [1.681, 8.493, 11.139], [10.117, 3.16, 10.217], [9.297, 9.975, 11.38], [7.368, 3.1, 16.4], [3.147, 6.063, 7.114], [0.609, 5.663, 11.176], [7.966, 6.501, 6.37], [5.302, 7.986, 10.105], [9.953, 2.043, 15.814], [0.184, 10.426, 12.075], [3.481, 0.656, 8.533], [6.74, 4.205, 12.958], [1.668, 5.991, 7.804], [8.644, 6.871, 12.929], [1.436, 3.488, 6.504], [0.391, 6.834, 15.954], [1.707, 9.881, 12.025], [7.749, 8.847, 9.064], [1.859, 4.594, 14.786], [5.04, 1.087, 10.547], [2.99, 6.488, 11.807], [9.06, 3.06, 6.85], [9.16, 4.525, 7.494], [2.323, 1.757, 8.721], [0.17, 4.091, 11.478], [5.258, 4.287, 12.335], [1.721, 6.857, 10.875], [2.502, 4.258, 5.491], [5.231, 5.897, 5.714], [8.551, 7.666, 9.827], [0.415, 2.332, 14.568], [0.892, 1.212, 9.242], [1.892, 6.64, 9.283], [5.877, 6.815, 11.06], [1.664, 3.189, 13.995], [6.396, 6.218, 6.857], [3.956, 6.611, 13.09], [6.425, 4.864, 7.795], [9.197, 1.808, 7.884], [7.667, 4.647, 16.975], [5.918, 7.503, 7.713], [6.14, 3.351, 7.218], [2.119, 2.193, 7.168], [5.834, 2.175, 8.287], [2.948, 2.669, 9.936], [3.899, 4.96, 6.141], [5.377, 7.337, 12.562], [10.445, 3.09, 5.91], [4.702, 3.563, 6.468], [1.275, 5.145, 17.602], [2.717, 0.622, 11.623], [7.462, 6.793, 10.684], [1.368, 3.399, 12.384], [5.365, 5.267, 11.002], [3.715, 1.83, 11.147], [4.424, 2.934, 12.091], [9.001, 0.662, 10.279], [7.493, 2.953, 6.335], [4.375, 5.088, 13.454], [9.401, 4.24, 12.468], [9.596, 8.509, 10.697], [9.676, 0.466, 16.033], [9.209, 6.753, 8.701], [0.376, 6.528, 6.883], [5.028, 0.92, 8.952], [8.101, 9.645, 12.463], [9.854, 1.72, 9.366], [5.696, 10.062, 8.452], [9.309, 6.097, 7.253], [1.32, 4.409, 7.864], [2.492, 4.609, 18.568], [7.425, 9.799, 21.547], [8.453, 2.542, 15.372], [2.171, 2.063, 23.313], [5.675, 3.434, 21.838], [10.43, 2.763, 17.188], [10.516, 8.976, 17.639], [3.927, 6.018, 22.94], [3.908, 9.729, 18.201], [2.174, 3.433, 21.84], [6.022, 6.159, 16.559], [9.174, 8.685, 21.84], [5.811, 0.593, 19.199], [5.677, 4.873, 23.364], [7.619, 7.347, 19.182], [2.204, 6.173, 15.954], [7.423, 7.273, 21.356], [0.427, 6.02, 22.94], [0.422, 7.272, 21.356], [9.174, 7.314, 23.313], [4.253, 5.286, 16.226], [4.097, 3.151, 15.918], [5.676, 10.123, 23.363], [4.241, 1.804, 19.075], [2.12, 9.514, 13.532], [9.155, 3.339, 19.757], [5.841, 8.394, 19.765], [2.172, 7.313, 23.315], [8.33, 7.378, 17.14], [2.174, 8.684, 21.842], [7.426, 6.019, 22.94], [3.919, 7.272, 21.357], [6.969, 6.599, 14.766], [0.425, 0.77, 22.938], [0.424, 9.797, 21.55], [0.296, 2.274, 19.156], [6.243, 5.85, 18.635], [3.271, 7.273, 14.394], [1.907, 3.674, 19.74], [0.421, 2.021, 21.354], [3.344, 3.418, 17.803], [3.032, 2.406, 14.409], [7.788, 0.263, 19.58], [7.39, 4.113, 19.077], [9.174, 10.123, 23.364], [3.918, 2.021, 21.354], [5.558, 10.049, 17.08], [0.426, 4.549, 21.551], [2.175, 10.122, 23.364], [2.096, 1.107, 19.002], [5.672, 2.064, 23.309], [5.405, 7.896, 17.215], [4.05, 7.753, 19.088], [2.177, 4.871, 23.365], [3.925, 0.77, 22.938], [9.172, 2.064, 23.309], [3.925, 4.548, 21.55], [5.672, 7.314, 23.312], [9.175, 3.435, 21.838], [7.563, 9.952, 17.705], [7.425, 0.771, 22.936], [3.924, 9.797, 21.55], [8.723, 8.898, 19.764], [2.631, 8.049, 16.779], [5.674, 8.685, 21.839], [1.81, 9.788, 18.184], [7.42, 2.024, 21.353], [5.582, 3.3, 19.701], [9.686, 5.748, 17.025], [9.176, 4.873, 23.364], [9.407, 8.588, 14.785], [7.426, 4.55, 21.548], [8.844, 5.757, 19.03], [4.543, 9.91, 15.295], [9.266, 5.031, 15.16], [9.632, 0.748, 19.122], [7.048, 9.343, 15.356], [8.279, 5.202, 13.621], [4.708, 1.513, 17.025], [2.277, 8.526, 19.683], [1.964, 0.04, 16.257], [3.375, 5.896, 18.855], [9.058, 9.283, 16.586], [7.374, 2.407, 17.858], [7.801, 8.379, 13.938], [2.848, 9.288, 15.254], [6.022, 3.337, 15.563]]}, "run_times": ["melt and quench of 2 cells with the learned potential PET-MAD, 64 runs (158 atoms): 1,997 to 5,531 s each on 4 vCPUs (AMD EPYC, Intel Xeon).", "r²SCAN relaxation, 128 runs (158 atoms): 118 to 1,079 s each on 16 vCPUs (AMD EPYC, Intel Xeon).", "HSE06 single point, 4 runs (158 atoms): 459 to 984 s each on 16 vCPUs (AMD EPYC, Intel Xeon)."]}